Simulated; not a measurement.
{"formula": "Mn2B", "space_group": "I4/mcm", "property": "relaxed structure and ground state", "method": {"name": "BEEF-vdW", "program": "VASP 6.6.1", "in_general": "The crystal is relaxed with density functional theory in VASP, a plane-wave PAW code, using BEEF-vdW, a nonlocal van der Waals functional that was trained on molecules, solids and surfaces, with spin. DFT starts from a learned potential's guess (PET-MAD or PET-OMat) where that lies near the starting structure, and from the starting structure too where the guess goes far. A few collinear magnetic orders are tried wherever a moment survives, and the relaxation keeps the starting symmetry unless such an order lowers it. All this is at 0 K, for perfectly ordered crystals, without zero-point energy, spin–orbit coupling or a Hubbard U. VASP gives the energies, forces and stresses, and our own optimiser moves the atoms and the cell, with the stress corrected for the finite cutoff."}, "structure": {"cell": {"a": 5.087, "c": 4.186}, "sites": [["Mn", "8h", 0.1612, 0.6612, 0], ["B", "4a", 0, 0, 0.25]], "relaxed_in": "BEEF-vdW", "starting_structure": "a measured one from the Crystallography Open Database", "before_relaxation": {"space_group": "I4/mcm", "cell": {"a": 5.148, "c": 4.208}, "sites": [["Mn", "8h", 0.163, 0.663, 0], ["B", "4a", 0, 0, 0.25]]}}, "values": {"volume_Å3_per_atom": 9.03, "density_g_per_cm3": 7.4, "formation_energy_eV_per_atom": -0.393, "band_gap_eV": 0.0, "magnetic_order": "antiferromagnetic", "net_spin_moment_μB_per_formula_unit": 0.0, "largest_atomic_spin_moment_μB": 1.68}, "measured": ["Measured at an unlisted temperature: a = 5.148 Å and c = 4.208 Å (Acta Chemica Scandinavica, 1950; COD 1511237). The relaxed volume is 2.9% smaller. In the measured cell, the relaxed fractional coordinates put every atom within 0.02 Å of its measured place."], "notes_on_the_results": {"notes": ["Relaxed Mn₂B: space group I4/mcm, 6 atoms in the primitive cell, 9.03 Å³ per atom, 7.40 g/cm³", "Neighbours: Mn has 4 B at 2.18 Å and 11 Mn at 2.32 to 2.70 Å. B has 2 B at 2.09 Å and 8 Mn at 2.18 Å.", "Formation energy: −0.393 eV per atom, from α-Mn (space group I-43m, taken as ferrimagnetic, unlike the real metal) and α-rhombohedral B (space group R-3m).", "Magnetism: antiferromagnetic, with no net moment. Spins are opposed in all of the Mn–Mn pairs at 2.32 Å and in all at 2.45 Å. The spins form alternating (110) layers, 1.3 to 2.3 Å apart. The moments within atomic spheres, whose radii are about 0.4 of each atom's shortest bond and so grow with it, are Mn ±1.68 and 0.00 μB.", "This is the lowest state found from 23 collinear starts. On one structure close to the final one, rougher runs with fewer k-points give the states these energies in meV per magnetic atom, by the share of Mn–Mn pairs that are opposed: this order (all at 2.32 Å and all at 2.45 Å), −89; all at 2.32 Å, all at 2.45 Å and half at 2.66 Å (1.2 μB on Mn), −78; none at 2.32 Å, none at 2.45 Å and all at 2.66 Å, −27; all at 2.32 Å, none at 2.45 Å and half at 2.66 Å, −25; no moments, 0. With each relaxed and with the full k-points, this state lies 71 meV per magnetic atom below the state without moments. The atoms that count as magnetic here are half of the Mn.", "This order strains the crystal by up to 0.5%, which is averaged out in the structure above.", "Band gap (BEEF-vdW): none, so it is a metal. The density of states at the Fermi level, averaged over about 0.1 eV, is 0.57 per eV per atom."]}, "run_times": {"this_calculation": ["VASP, BEEF-vdW single point, 30 runs: from 24 s (6 atoms, 8×8×8 k-mesh, light settings) to 7.2 min (12 atoms, 180 k-points, spin-polarised, light settings) on 16 vCPUs, summing to 81 min.", "The learned potential PET-OMat, finite-difference Hessian to precondition DFT's relaxation, 10 runs (6 atoms): 6 to 12 s each on 4 vCPUs (AMD EPYC), summing to 81 s.", "VASP, BEEF-vdW relaxation, 10 runs (6 atoms, spin-polarised): from 2.6 min (7×7×7 k-mesh, 4 steps) to 8.4 min (864 k-points, 3 steps) on 16 vCPUs, summing to 44 min.", "VASP, BEEF-vdW single point with band energies (6 atoms, 864 k-points, bands at 367 k-points, spin-polarised): 3.2 min on 16 vCPUs (Intel Xeon).", "Together these used 34 vCPU-hours."]}}